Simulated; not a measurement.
{"material": "HfO2 with Al on 3.12% of the cation sites, Y on 3.12% of the cation sites and compensating vacancies on 1.56% of the O sites, stress-free", "series": ["Fluorite oxides with 1 Al on cation sites, 1 Y on cation sites and 1 anion vacancy, in a cell of 32 formula units, stress-free: the host changes", "HfO2 with 1 Al on cation sites, 1 X on cation sites and 1 anion vacancy, in a cell of 32 formula units, stress-free: the element X changes", "HfO2 with n Al on cation sites, n Y on cation sites and n anion vacancies, in a cell of 32 formula units, stress-free: the number n changes"], "method": "Plane-wave PAW DFT in our DFT code, with static nuclei, in a neutral periodic cell of 32 formula units, Hf30AlYO63. Structures were searched with the learned potential PET-MAD, which also proposed the steps, and relaxed on r²SCAN+rVV10's forces at the k-point (¼, ¼, ¼). Values in r²SCAN, PBEsol and LDA are each relaxed again in that functional, on its own lattice, and HSE06's are single points on the r²SCAN+rVV10 structures. Energies, gaps and charges are taken on four k-points that include Γ, after a search for lower electronic states, which also tries spin in the main method, and in the others if the gap is narrow. A gap is between the last filled and the first empty level there, a defect's included. The smooth cutoff is centred at 570 eV, or 510 eV in HSE06. The cell's edges are free and its angles held, but for the monoclinic phase's own. The polar phase's long axis is a, its polar and spacer layers alternate along b, and its polar axis is c. Space groups are those of the pure oxides. Each phase was tested for a plateau by relaxing its atoms further, towards 0.001 eV/Å, and then its cell if they moved, and any fall of over 0.5 meV per formula unit was kept. The cations are in one fixed quasi-random arrangement. Coordinations are Hoppe's effective ones, with their weighted bond lengths. PET-MAD tried each compensating vacancy or guest anion on each site in turn, separately in each stress-free phase. The search for the tetragonal phase leans against forms in which Hf and Zr lose their eighth bond, and of two searches for a sevenfold phase, one that keeps it whole is preferred to one that half collapses. Two cells' levels are lined up by the mean electrostatic potential at their O atoms. There is no vibrational, surface or interface energy.", "known_errors": ["The checks against measurements give mean differences, for r²SCAN+rVV10 unless another method is named. Our marks were set beforehand. A value's is in brackets, and changes between compositions or stresses have to be within 50% of their size, with 80% going the right way.", "The polar phase's lattice constants, against measured ones of HfO2 with Ce, Y or Zr and of ZrO2: 0.6% off on 16 values (mark 1%). This met our marks.", "The HSE06 gap, against a film of Hf0.5Zr0.5O2: 6% too high on 1 value (mark 10%). This met our marks.", "The tetragonal phase's energy over the monoclinic's at 0 K, against the heats of that change in hot HfO2 and ZrO2: 28% too high on 2 values (mark 30%); the change is 98% off. This missed our marks.", "Whether the dopants with which one lab found a high remanent polarisation (Y, La, Sr, Ba, Nd, Sm and Er) favour polar over monoclinic HfO2, at 6.25%, more than those with a low one (Al, Ga, In, Mg, Co and Ni): 42 of 42 pairs go the right way. This met our marks. The order within either group wasn't tested.", "Which way HfO2's phases move with more Y, Sr, Ba, Mg or Ce, against experiment: 5 of 6 go the right way. This met our marks. The wrong one is Mg's.", "Other dopants weren't checked, nor the effects of vacancies or strain.", "VASP's r²SCAN+rVV10 differs by 6% on 23 energies (of 36 meV per formula unit on average).", "In undoped crystals, on 33 energies (of 47 meV per formula unit on average), the differences from the RPA are 6% for r²SCAN+rVV10, 33% for r²SCAN, 13% for PBEsol, 35% for LDA and 50% for HSE06.", "A doped cell's stress-free phases are searched twice, the second time harder. So a lower form may remain.", "Another quasi-random arrangement of the dopants changed 84 energies between phases by 24% on average, and 28 meV per formula unit at most."], "doubts": ["Some of these results are doubtful; see the notes after them."], "energy_over_the_polar_phase_meV_per_formula_unit": {"monoclinic (P2₁/c)": {"r²SCAN+rVV10": -43.3, "r²SCAN": -56.5, "PBEsol": -57.9, "LDA": -49.0, "HSE06": -62.8, "methods_agree_on_the_sign": "yes"}, "antipolar orthorhombic (Pbca)": {"r²SCAN+rVV10": -19.5, "r²SCAN": -13.7, "PBEsol": -16.2, "LDA": -19.5, "HSE06": -9.5, "methods_agree_on_the_sign": "yes"}, "tetragonal (P4₂/nmc)": {"r²SCAN+rVV10": 26.3, "r²SCAN": 26.4, "PBEsol": 25.0, "LDA": 20.5, "HSE06": 23.4, "methods_agree_on_the_sign": "yes"}, "non-polar orthorhombic (Pbcn)": {"r²SCAN+rVV10": 62.3, "r²SCAN": 24.1, "PBEsol": 59.8, "HSE06": 5.3, "methods_agree_on_the_sign": "yes among these, but there is no value in LDA"}}, "lowest_of_these": {"r²SCAN+rVV10": "monoclinic", "r²SCAN": "monoclinic", "PBEsol": "monoclinic", "LDA": "monoclinic", "HSE06": "monoclinic"}, "r²SCAN+rVV10_over_the_polar_phase_in_two_other_quasi_random_arrangements_searched_once_meV_per_formula_unit": [{"monoclinic": -48.7, "antipolar": -25.1, "tetragonal": 34.6, "Pbcn": 53.6}, {"monoclinic": -37.7, "antipolar": -13.8, "tetragonal": 27.1, "Pbcn": 65.8}], "changes": {"from": "HfO2, stress-free", "the monoclinic (P2₁/c) phase's energy over the polar phase's, in meV per formula unit": {"r²SCAN+rVV10": 0.9, "r²SCAN": 5.2, "PBEsol": 2.9, "LDA": 0.6, "HSE06": 6.5, "methods_agree_on_the_sign": "too close to tell"}, "the antipolar orthorhombic (Pbca) phase's energy over the polar phase's, in meV per formula unit": {"r²SCAN+rVV10": 0.3, "r²SCAN": 2.3, "PBEsol": 0.5, "LDA": -0.9, "HSE06": 3.9, "methods_agree_on_the_sign": "too close to tell"}, "the tetragonal (P4₂/nmc) phase's energy over the polar phase's, in meV per formula unit": {"r²SCAN+rVV10": -55.0, "r²SCAN": -56.3, "PBEsol": -50.3, "LDA": -47.8, "HSE06": -53.8, "methods_agree_on_the_sign": "yes"}, "the non-polar orthorhombic (Pbcn) phase's energy over the polar phase's, in meV per formula unit": {"r²SCAN+rVV10": -3.6, "r²SCAN": 3.7, "PBEsol": -2.8, "HSE06": 9.4, "methods_agree_on_the_sign": "no among these, but there is no value in LDA"}, "the polar phase's gap, in eV": {"r²SCAN+rVV10": -0.76, "r²SCAN": -0.65, "PBEsol": -0.59, "LDA": -0.64, "HSE06": -0.73, "methods_agree_on_the_sign": "yes"}, "the polar phase's last filled and first empty levels, in eV": {"HSE06": [0.02, -0.72]}}, "phases": {"polar orthorhombic (Pca2₁)": {"search": "PET-MAD relaxed 91 starts, of which 91 kept this phase, and r²SCAN+rVV10 refined 15.", "r²SCAN+rVV10": {"a_b_c_A": [5.238, 5.026, 5.062], "volume_per_cation_site_A3": 33.31, "by_element": {"Al": {"coordination": 4.9, "bond_A": 1.882, "bader_charge_e": 2.58}, "Hf": {"coordination": 6.6, "bond_A": 2.126, "bader_charge_e": 2.73}, "Y": {"coordination": 6.8, "bond_A": 2.257, "bader_charge_e": 2.25}, "O": {"coordination": 3.3, "bond_A": 2.119, "bader_charge_e": -1.38}}, "mean_anion_shifts_from_fluorite_A": {"tetragonal_along_a": 0.349, "polar_along_c": 0.256, "antipolar_along_c": 0.268}, "rms_shift_from_the_pure_phase_A": 0.12}, "r²SCAN": {"a_b_c_A": [5.257, 5.038, 5.077]}, "PBEsol": {"a_b_c_A": [5.234, 5.026, 5.059]}, "LDA": {"a_b_c_A": [5.185, 4.986, 5.015]}, "gap_eV": {"r²SCAN+rVV10": 4.22, "r²SCAN": 4.33, "PBEsol": 3.79, "LDA": 3.73, "HSE06": 5.41}, "lowest_sites_found": [{"what": "anion vacancy", "bonded_sites": ["Al", "Hf", "Hf"], "nearest_dopant_A": 2.0}]}, "monoclinic (P2₁/c)": {"search": "PET-MAD relaxed 91 starts, of which 91 kept this phase, and r²SCAN+rVV10 refined 14.", "r²SCAN+rVV10": {"a_b_c_A": [5.252, 5.103, 5.176], "angles_deg": [90.0, 90.0, 99.4], "volume_per_cation_site_A3": 34.21, "by_element": {"Al": {"coordination": 4.9, "bond_A": 1.907, "bader_charge_e": 2.59}, "Hf": {"coordination": 6.7, "bond_A": 2.123, "bader_charge_e": 2.72}, "Y": {"coordination": 6.7, "bond_A": 2.25, "bader_charge_e": 2.24}, "O": {"coordination": 3.4, "bond_A": 2.118, "bader_charge_e": -1.37}}}, "r²SCAN": {"a_b_c_A": [5.282, 5.125, 5.178], "angles_deg": [90.0, 90.0, 99.6]}, "PBEsol": {"a_b_c_A": [5.262, 5.107, 5.171], "angles_deg": [90.0, 90.0, 99.7]}, "LDA": {"a_b_c_A": [5.206, 5.059, 5.135], "angles_deg": [90.0, 90.0, 99.7]}, "gap_eV": {"r²SCAN+rVV10": 4.39, "r²SCAN": 4.42, "PBEsol": 3.89, "LDA": 3.85, "HSE06": 5.55}, "last_filled_and_first_empty_levels'_shifts_from_the_polar_phase_eV": {"HSE06": [0.0, 0.14]}, "lowest_sites_found": [{"what": "anion vacancy", "bonded_sites": ["Al", "Hf", "Hf"], "nearest_dopant_A": 2.0}]}, "antipolar orthorhombic (Pbca)": {"search": "PET-MAD relaxed 91 starts, of which 90 kept this phase, and r²SCAN+rVV10 refined 13.", "r²SCAN+rVV10": {"a_b_c_A": [5.214, 4.997, 5.058], "volume_per_cation_site_A3": 32.94, "by_element": {"Al": {"coordination": 4.9, "bond_A": 1.9, "bader_charge_e": 2.59}, "Hf": {"coordination": 6.7, "bond_A": 2.129, "bader_charge_e": 2.73}, "Y": {"coordination": 6.9, "bond_A": 2.27, "bader_charge_e": 2.25}, "O": {"coordination": 3.4, "bond_A": 2.121, "bader_charge_e": -1.38}}}, "r²SCAN": {"a_b_c_A": [5.224, 5.012, 5.073]}, "PBEsol": {"a_b_c_A": [5.212, 4.996, 5.056]}, "LDA": {"a_b_c_A": [5.17, 4.952, 5.01]}, "gap_eV": {"r²SCAN+rVV10": 4.63, "r²SCAN": 4.68, "PBEsol": 4.11, "LDA": 3.98, "HSE06": 5.79}, "last_filled_and_first_empty_levels'_shifts_from_the_polar_phase_eV": {"HSE06": [-0.12, 0.26]}, "lowest_sites_found": [{"what": "anion vacancy", "bonded_sites": ["Al", "Hf", "Hf"], "nearest_dopant_A": 2.1}]}, "tetragonal (P4₂/nmc)": {"search": "PET-MAD relaxed 91 starts, of which 91 kept this phase, and r²SCAN+rVV10 refined 18.", "r²SCAN+rVV10": {"a_b_c_A": [5.179, 5.064, 5.074], "volume_per_cation_site_A3": 33.27, "by_element": {"Al": {"coordination": 4.0, "bond_A": 1.774, "bader_charge_e": 2.57}, "Hf": {"coordination": 6.5, "bond_A": 2.128, "bader_charge_e": 2.73}, "Y": {"coordination": 7.5, "bond_A": 2.316, "bader_charge_e": 2.26}, "O": {"coordination": 3.2, "bond_A": 2.117, "bader_charge_e": -1.38}}, "rms_shift_from_the_pure_phase_A": 0.27, "share_of_Hf_and_Zr_with_eight_bonds_of_those_that_vacancies_allow": 0.57}, "r²SCAN": {"a_b_c_A": [5.205, 5.078, 5.087]}, "PBEsol": {"a_b_c_A": [5.173, 5.063, 5.075]}, "LDA": {"a_b_c_A": [5.11, 5.019, 5.031]}, "gap_eV": {"r²SCAN+rVV10": 4.93, "r²SCAN": 4.95, "PBEsol": 4.37, "LDA": 4.36, "HSE06": 6.11}, "last_filled_and_first_empty_levels'_shifts_from_the_polar_phase_eV": {"HSE06": [-0.06, 0.64]}, "lowest_sites_found": [{"what": "anion vacancy", "bonded_sites": ["Al", "Hf", "Hf", "Hf"], "nearest_dopant_A": 2.1}]}, "non-polar orthorhombic (Pbcn)": {"search": "PET-MAD relaxed 91 starts, of which 91 kept this phase, and r²SCAN+rVV10 refined 6.", "r²SCAN+rVV10": {"a_b_c_A": [5.639, 4.942, 5.181], "volume_per_cation_site_A3": 36.1, "by_element": {"Al": {"coordination": 4.9, "bond_A": 1.871, "bader_charge_e": 2.58}, "Hf": {"coordination": 5.8, "bond_A": 2.079, "bader_charge_e": 2.73}, "Y": {"coordination": 5.9, "bond_A": 2.24, "bader_charge_e": 2.26}, "O": {"coordination": 2.9, "bond_A": 2.075, "bader_charge_e": -1.38}}}, "r²SCAN": {"a_b_c_A": [5.707, 4.924, 5.214]}, "PBEsol": {"a_b_c_A": [5.643, 4.943, 5.179]}, "gap_eV": {"r²SCAN+rVV10": 4.51, "r²SCAN": 4.47, "PBEsol": 4.16, "HSE06": 5.76}, "last_filled_and_first_empty_levels'_shifts_from_the_polar_phase_eV": {"HSE06": [-0.32, 0.03]}, "lowest_sites_found": [{"what": "anion vacancy", "bonded_sites": ["Al", "Hf", "Hf"], "nearest_dopant_A": 2.0}]}}, "r²SCAN+rVV10_structure_of_the_polar_phase": {"cell_A": [[10.475, 0.0, 0.0], [0.0, 10.053, 0.0], [0.0, 0.0, 10.123]], "fractional_positions": {"Al": "0.0523 0.0296 0.0331", "Hf": "0.0151 0.0095 0.4969; 0.9868 0.2399 0.2450; 0.9801 0.2403 0.7514; 0.0144 0.5129 0.9988; 0.0153 0.5050 0.4968; 0.9856 0.7429 0.2483; 0.9873 0.7344 0.7326; 0.2400 0.0061 0.2568; 0.2233 0.0086 0.7571; 0.2672 0.2453 0.9983; 0.2653 0.2408 0.5028; 0.2314 0.5076 0.7486; 0.2613 0.7442 0.9996; 0.2663 0.7421 0.4994; 0.5169 0.0083 0.9979; 0.5159 0.0114 0.4992; 0.4851 0.2400 0.2484; 0.4819 0.2401 0.7474; 0.5105 0.5059 0.9999; 0.5156 0.5101 0.5000; 0.4830 0.7408 0.2516; 0.4790 0.7428 0.7498; 0.7376 0.0063 0.2455; 0.7330 0.0100 0.7445; 0.7679 0.2404 0.9955; 0.7668 0.2408 0.4948; 0.7355 0.5018 0.2510; 0.7319 0.5071 0.7513; 0.7471 0.7365 0.0097; 0.7642 0.7413 0.4983", "Y": "0.2365 0.5070 0.2496", "O": "0.1475 0.1434 0.1317; 0.1172 0.1469 0.3783; 0.1317 0.1448 0.6312; 0.1058 0.1449 0.8874; 0.0611 0.4049 0.1673; 0.1790 0.4076 0.4422; 0.0624 0.4127 0.6825; 0.1827 0.4135 0.9291; 0.1235 0.6551 0.1185; 0.1137 0.6498 0.3778; 0.1319 0.6442 0.6216; 0.1114 0.6484 0.8695; 0.0670 0.9174 0.1853; 0.1840 0.9122 0.4341; 0.0615 0.9099 0.6786; 0.1539 0.9093 0.9380; 0.3920 0.0980 0.1259; 0.3685 0.1084 0.3765; 0.3816 0.1040 0.6256; 0.3596 0.1053 0.8755; 0.3250 0.3312 0.1708; 0.4308 0.3427 0.4276; 0.3156 0.3400 0.6811; 0.4332 0.3398 0.9246; 0.3867 0.6141 0.1196; 0.3734 0.6119 0.3804; 0.3818 0.6067 0.6262; 0.3599 0.6074 0.8748; 0.3158 0.8397 0.1798; 0.4305 0.8468 0.4268; 0.3097 0.8405 0.6844; 0.4256 0.8459 0.9261; 0.6411 0.1389 0.1220; 0.6187 0.1428 0.3719; 0.6321 0.1469 0.6219; 0.6096 0.1426 0.8733; 0.5677 0.4070 0.1774; 0.6807 0.4092 0.4290; 0.5662 0.4116 0.6815; 0.6835 0.4137 0.9297; 0.6302 0.6377 0.1299; 0.6181 0.6451 0.3760; 0.6335 0.6452 0.6274; 0.6071 0.6443 0.8783; 0.5745 0.9002 0.1696; 0.6826 0.9087 0.4230; 0.5645 0.9090 0.6762; 0.6922 0.9075 0.9240; 0.9041 0.1068 0.1042; 0.8681 0.1040 0.3654; 0.8823 0.1072 0.6162; 0.8525 0.1186 0.8598; 0.8150 0.3322 0.1798; 0.9301 0.3408 0.4221; 0.8144 0.3434 0.6721; 0.9247 0.3552 0.9188; 0.8773 0.6022 0.1236; 0.8655 0.6071 0.3730; 0.8816 0.6027 0.6226; 0.8650 0.6423 0.8759; 0.8245 0.8434 0.1660; 0.9310 0.8416 0.4284; 0.8196 0.8419 0.6782"}}, "notes_on_the_results": {"doubts": ["The cell that is listed as tetragonal is so only on average. It has distorted with the cell's own period, and only 57% of the Hf and Zr that could have eight bonds keep them. An undistorted tetragonal phase would lie higher.", "In LDA, the Pbcn phase relaxed to a structure nearer to the polar phase. It ended 0.11 Å rms from the pure polar phase, with 0 atoms over 0.7 Å from its sites, and 6% of the way to the monoclinic phase."]}, "run_times": ["one phase's search with PET-MAD, and its r²SCAN+rVV10 relaxations in our DFT code, 20 runs (95 atoms): 328 to 2,141 s each on 8 vCPUs (AMD EPYC, AMD EPYC 9755, Intel Xeon).", "tighter r²SCAN+rVV10 relaxations of the phases in our DFT code, 15 runs (95 atoms): 60 to 131 s each on 8 vCPUs (AMD EPYC 9755, Intel Xeon 6975P-C).", "r²SCAN+rVV10 single points in our DFT code, with a search for lower electronic states and Bader charges (95 atoms): 2,046 s on 8 vCPUs (AMD EPYC 9755).", "the phases, bands and saddle relaxed again in r²SCAN, in our DFT code, with steps from PET-MAD (95 atoms): 3,020 s on 8 vCPUs (AMD EPYC 9755).", "tighter r²SCAN relaxations of the phases in our DFT code (95 atoms): 339 s on 8 vCPUs (AMD EPYC 9755).", "r²SCAN single points in our DFT code, with a search for lower electronic states (95 atoms): 1,145 s on 8 vCPUs (AMD EPYC 9755).", "the phases, bands and saddle relaxed again in PBEsol, in our DFT code, with steps from PET-MAD (95 atoms): 1,387 s on 8 vCPUs (AMD EPYC 9755).", "tighter PBEsol relaxations of the phases in our DFT code (95 atoms): 307 s on 8 vCPUs (AMD EPYC 9755).", "PBEsol single points in our DFT code, with a search for lower electronic states (95 atoms): 306 s on 8 vCPUs (AMD EPYC 9755).", "the phases, bands and saddle relaxed again in LDA, in our DFT code, with steps from PET-MAD (95 atoms): 3,713 s on 8 vCPUs (AMD EPYC 9755).", "tighter LDA relaxations of the phases in our DFT code (95 atoms): 263 s on 8 vCPUs (AMD EPYC 9755).", "LDA single points in our DFT code, with a search for lower electronic states (95 atoms): 242 s on 8 vCPUs (AMD EPYC 9755).", "HSE06 single points in our DFT code, with a search for lower electronic states, 2 runs (95 atoms): 80 to 82 s each on one H100.", "r²SCAN+rVV10 single points in our DFT code, with a search for lower electronic states, 3 runs (95 atoms): 321 to 428 s each on 8 vCPUs (AMD EPYC 9755)."]}